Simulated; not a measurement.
{"formula": "HfO2", "space_group": "P4_2/mnm", "property": "point defect", "of": {"defect": "N on O's site"}, "method": {"name": "r²SCAN supercell at one k-point, searched from several starting structures in PBEsol, relaxed in VASP, given its energies by single points in our DFT code, corrected for its size, and set against HSE06's band edges", "program": "VASP 6.6.1 for the supercells' structures, with our DFT code for their energies, our DFT code for the band edges and the permittivity, and pydefect 0.10.1 for the correction", "known_error": "Twenty-four acceptors' levels were 0.26 eV from measured ones on average, and mostly too deep; formation energies were 0.5 eV off for Schottky and Frenkel pairs, nearly all in halides, and a like calculation of neutral oxygen vacancies was 0.8 eV off. All those tests but the oxygen vacancies' had VASP's energies for the supercells, and not our DFT code's. The cells weren't relaxed again in our DFT code, which would usually change the energies only slightly. A capture's relaxation and emission peak are more sensitive to that."}, "notes": ["Charges from +1 to −1 were calculated, in a supercell of 72 atoms whose images lie 9.7 Å apart. There, at one mean-value k-point, away from Γ, VASP relaxed eight defect structures with PBEsol, and then, with r²SCAN, the best at each charge that the defect held. A relaxation stops, often at its first step in the second functional, once it is predicted to gain under 4 meV more in the first or 8 meV in the second, and that gain is counted. One that runs out of steps may have up to 50 meV left. The size correction (after Kumagai and Oba) uses a static permittivity of 25 to 29 by axis.", "The remaining notes are on the crystal's structure and ground state.", "The gap in r²SCAN is typically 20 to 30% too narrow, by our tests."], "caution": "Some of these results are doubtful; see the notes after them.", "values": {"host_band_gap_eV": 5.63, "stable_charges": [0, -1], "further_charges_may_be_stable": true, "transition_levels": [{"charges": "0/-1", "above_valence_band_eV": 1.91, "below_conduction_band_eV": 3.73}], "formation_energy_with_fermi_level_at_valence_band_top_eV": {"0": 2.44, "-1": 4.35}, "formation_energy_with_fermi_level_in_mid_gap_eV": 1.53, "growth_for_these_energies": {"favours_the_defect": "most", "chemical_potentials_from_elements_at_0_K_eV": {"N": -1.03, "O": -4.0}, "in_equilibrium_with": ["N₂ gas at 1000 K and 1 bar", "solid Hf₃O₃N₂ from our own calculations"]}, "unpaired_electrons": {"0": 1, "-1": 0}, "capture_of_a_carrier": {"charge_before": 0, "captures": "electron", "zero_phonon_line_eV": 3.73, "relaxation_energy_eV": null, "mean_phonon_energy_meV": null, "huang_rhys_factor": null, "classical_barrier_to_nonradiative_capture_eV": null, "emission_peak_if_radiative_eV": null, "emission_width_at_300_K_eV": null}}, "structure": {"cell": {"a": 4.838, "c": 3.22}, "sites": [["Hf", "2a", 0, 0, 0], ["O", "4f", 0.3051, 0.3051, 0]], "relaxed_in": "r²SCAN", "starting_structure": "a calculated one from the Materials Project"}, "ground_state": {"method": "r²SCAN", "program": "our DFT code", "energy_above_hull_meV_per_atom": 41, "magnetic_order": "none"}, "notes_on_the_results": {"notes": ["Aligned by the mean electrostatic potential, HSE06's valence-band top lies 0.69 eV below r²SCAN's, and its conduction-band bottom 0.47 eV above r²SCAN's, whose gap is 4.47 eV with the supercell's settings. These values leave out spin–orbit coupling, which hardly changes the ground state's gap. Unless it is said below, a deep level stays put while those edges move, so its depth changes by that edge's shift.", "The formation energies and levels are from single points in our DFT code with r²SCAN, at the same k-point, on the structures that VASP relaxed: the perfect cell's and the defect's at charges of +1, 0 and −1. The elements' energies are our DFT code's too, as the chemical potentials are. The structures, the spins, the orbitals that decide which states count and the relaxation that follows a capture are VASP's. So are r²SCAN's own gap and band edges above, and the energy by which the perfect crystal traps a carrier, which therefore compares only roughly with the energies here.", "At a charge of −1, it has 3 Hf at 2.03 Å, where O had 3 Hf at 2.09 Å. At a charge of 0, with one unpaired electron and 73% of the atoms' spin on one N, it has 3 Hf at 2.13 Å, where O had 3 Hf at 2.09 Å. At a charge of +1, it has 3 Hf at 2.19 Å, where O had 3 Hf at 2.09 Å.", "At a charge of 0 the defect can capture an electron from the conduction-band bottom, which frees 3.73 eV. The energy that the atoms then give to phonons is too sensitive to the small forces that were left on the initial structure, so it isn't given, and nor is what follows from it. Any error in HSE06's gap passes into these energies. The electron is taken from its band's edge, though by this method it first traps itself in this crystal, by 0.15 eV, which would lower the zero-phonon line by as much.", "At a charge of +1, but for the move of the valence-band top to HSE06's, holes are bound hardly more deeply than in the perfect crystal, if at all, and may lie on the host. So that charge isn't counted. Whether a charge more positive than 0 is stable isn't known, since that turns on an energy that this method can't give.", "These numbers aren't settled, and are only for information. With the Fermi level at the valence-band top, the formation energy came out at 2.15 eV at a charge of +1. Counted from the valence-band top, the runs put the level (+1/0) at 0.29 eV.", "N₂ and O₂ are taken as no richer than at 1000 K and 1 bar, and all else is at 0 K. With the Fermi level less than 1.29 eV below the conduction-band bottom its energy is below zero, so it would form until it had pushed the Fermi level back.", "Only the nearest neighbours are listed, so longer bonds may be left out. HSE06 often makes so wide a gap too narrow, by a few tenths of an eV or, in the widest, by over 2 eV, so levels may lie further from one edge or both than is given, and one just inside the true gap may be missed. The edges' error also passes into the formation energies of charged states, and of those with a shallow or localised carrier.", "The remaining notes are on the crystal's structure and ground state.", "The crystal lies 41 meV per atom above another structure of this formula, a measured one (COD 1528988) in space group P2_1/c."]}, "run_times": {"this_property": ["Our DFT code, r²SCAN single point (6 atoms, 175 k-points): 6 s on 4 vCPUs (Intel Xeon).", "Our DFT code, HSE06 single point with band energies (6 atoms, 64 k-points, bands at 1 k-point): 12 s on 16 vCPUs (Intel Xeon).", "Our DFT code, r²SCAN single point with band energies (6 atoms, 250 k-points, bands at 4 k-points): 4 s on 4 vCPUs (Intel Xeon).", "Our DFT code, r²SCAN DFPT Γ-point phonons, permittivity and Born charges with their ground state (6 atoms, 175 k-points, further k-points of its own for the field's response): 26 s on 4 vCPUs (Intel Xeon).", "pydefect, finite-size charge corrections, 10 runs: 2 s each on 4 vCPUs (AMD EPYC), summing to 20 s.", "Our DFT code, r²SCAN single point, 4 runs (72 atoms, 1 k-point): from 31 s (charged cell) to 58 s (spin-polarised) on 4 vCPUs (Intel Xeon), summing to 3.2 min.", "Its runs, timed or not, include those on the perfect crystal, and any on an element, but not those behind its hull of competing phases."]}}